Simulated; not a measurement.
{"formula": "Sr2ZrSnO6", "space_group": "P2_1/c", "property": "relaxed structure and formation energy", "method": {"name": "r²SCAN", "program": "dft", "known_error": "On oxides and halides in our tests, it missed measured formation enthalpies by 0.07 eV per atom and volumes by 1% on average. Its competing phases and elements may have used one too. Put on one zero, their energies agreed within 0.13 meV per atom in nine of ten, but about one magnetic run in fifty ended in another state."}, "notes": ["A learned potential took the relaxation's first steps, and DFT finished it. No distortion of lower symmetry was looked for, except any that an order of spins or orbitals brings, so the crystal may be unstable against one.", "The values with spin–orbit coupling rest on a further run, with no atom moved. All the others leave it out.", "The hull is built from a list of measured and predicted phases of these elements, in the same method. Most of those were relaxed by a learned potential and then loosely by DFT, which in a few left the potential's cell as it was.", "In our tests the cohesive energies of 22 transition metals missed by 0.4 eV per atom on average, and a compound carries its elements' errors in proportion.", "A label such as O1 counts that element's sites, in the structure's order.", "The gap in r²SCAN is typically 20 to 30% too narrow, by our tests."], "structure": {"cell": {"a": 5.761, "b": 5.783, "c": 9.977, "beta": 125.22}, "sites": [["Sr", "4e", 0.2561, 0.026, 0.7504], ["Zr", "2a", 0, 0, 0], ["Sn", "2d", 0.5, 0, 0.5], ["O", "4e", 0.1842, 0.014, 0.2517], ["O", "4e", 0.256, 0.7172, 0.0357], ["O", "4e", 0.3188, 0.22, 0.0352]], "relaxed_in": "r²SCAN", "before_relaxation": {"source": "a calculated one from the Alexandria database", "space_group": "P2_1/c", "cell": {"a": 5.816, "b": 5.859, "c": 10.086, "beta": 125.17}, "sites": [["Sr", "4e", 0.2571, 0.0296, 0.7504], ["Zr", "2a", 0, 0, 0], ["Sn", "2d", 0.5, 0, 0.5], ["O", "4e", 0.1802, 0.017, 0.2515], ["O", "4e", 0.2552, 0.715, 0.0378], ["O", "4e", 0.3233, 0.2174, 0.0373]]}}, "values": {"formation_energy_eV_per_atom": -3.052, "energy_above_hull_meV_per_atom": 0, "cohesive_energy_eV_per_atom": 6.01, "band_gap_eV": 4.86, "gap_is_direct": false, "least_direct_gap_eV": 4.93, "density_g_per_cm3": 5.89, "volume_Å3_per_atom": 13.58, "magnetic_order": "none", "formation_energy_with_spin_orbit_eV_per_atom": -3.05, "band_gap_with_spin_orbit_eV": 4.87, "least_direct_gap_with_spin_orbit_eV": 4.93, "dimensions_of_bonding": 3, "is_polar": false, "nearest_neighbours_Å": {"Sn–O": 2.06, "Zr–O": 2.09, "Sr–O": 2.53}, "neighbours": {"Sr": "10 O at 2.53 to 3.24 Å [2 more O at 3.36 to 3.37 Å]", "Zr": "6 O at 2.09 Å [ZrO₆ octahedron]", "Sn": "6 O at 2.06 Å [SnO₆ octahedron]", "O1": "1 Sn at 2.06 Å, 1 Zr at 2.09 Å (Sn–O–Zr 158°) and 4 Sr (2 at 2.53 to 2.69 and 2 at 3.15 to 3.24 Å)", "O2": "1 Sn at 2.06 Å, 1 Zr at 2.09 Å (Sn–O–Zr 159°) and 3 Sr (1 at 2.56, 1 at 2.78 and 1 at 2.89 Å)", "O3": "1 Sn at 2.06 Å, 1 Zr at 2.09 Å (Sn–O–Zr 159°) and 3 Sr (1 at 2.56, 1 at 2.79 and 1 at 2.88 Å)"}, "shortest_distances_of_other_pairs_Å": {"Sr–Sn": 3.41, "Sr–Zr": 3.42}, "lowest_mixture_of_other_formulas": [{"formula": "SrSnO3", "space_group": "Pnma", "share_of_atoms": 0.5, "formation_energy_eV_per_atom": -2.482, "structure_is_from": "the Materials Project"}, {"formula": "SrZrO3", "space_group": "Pnma", "share_of_atoms": 0.5, "formation_energy_eV_per_atom": -3.592, "structure_is_from": "the Materials Project"}], "energy_above_that_mixture_meV_per_atom": -15}, "notes_on_the_results": {"notes": ["Through its 10 O, Sr shares faces with 2 Sr, 2 Zr and 2 Sn, edges with 4 Sr, 2 Zr and 2 Sn, and corners with 8 Sr. Through its 6 O, Zr shares faces with 4 Sr, edges with 4 Sr, and corners with 6 Sn. Through its 6 O, Sn shares faces with 4 Sr, edges with 4 Sr, and corners with 6 Zr.", "The formation energy is relative to fcc Sr (ferromagnetic in r²SCAN, unlike the real metal; the moments lower that metal by about 8 meV per Sr atom), ω-Zr (lower in r²SCAN than its usual form), grey Sn and O₂ molecules.", "Another structure of this formula, one from the Materials Project in space group Fm-3m, lies 33 meV per atom above the crystal.", "The relaxed crystal is itself among the listed phases, one from Alexandria.", "No moments survive from a start with parallel spins.", "The band gap is indirect, from a point near k = (0.34, 0.31, −0.39) to Γ. The least direct gap lies at Γ. Here k is in the reciprocal axes of the conventional cell."]}, "run_times": {"relaxation_and_ground_state": ["The learned potential PET-MAD, first guess at the structure, which DFT may not use (20 atoms): 14 s on 4 vCPUs (AMD EPYC).", "r²SCAN single point, 2 runs (20 atoms): 11 s (24 k-points) and 21 s (36 k-points, spin-polarised) on 4 vCPUs (AMD EPYC).", "r²SCAN single point (20 atoms, 150 k-points): 12 s on 16 vCPUs (AMD EPYC).", "r²SCAN relaxation (20 atoms, 36 k-points, 4 steps): 9 s on 16 vCPUs (AMD EPYC).", "r²SCAN single point with band energies, 2 runs (20 atoms, 36 k-points): 9 s (bands at 40 k-points) and 13 s (bands at 96 k-points) on 16 vCPUs (AMD EPYC).", "r²SCAN single point with band energies (20 atoms, 36 k-points, bands at 15 k-points): 16 s on 4 vCPUs (AMD EPYC).", "r²SCAN+SOC single point with band energies (20 atoms, 24 k-points, bands at 13 k-points): 14 s on 16 vCPUs (AMD EPYC).", "Together these used 19 vCPU-minutes."]}}